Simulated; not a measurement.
{"formula": "Ba2SrAs4", "space_group": "Fdd2", "property": "spin–orbit splittings at the band edges", "method": {"name": "r²SCAN with spin–orbit coupling", "program": "dft", "known_error": "In our tests on 11 semiconductors with no atom heavier than tellurium, r²SCAN's split-off energies were typically 5% under the measured ones (in Carrier and Wei, arXiv:cond-mat/0403409), while its gaps are usually too narrow, and its spin splittings have had only one test against measurement (Sakano et al., arXiv:1205.3005)."}, "notes": ["The bands, and so the gap, were made self-consistent with spin–orbit coupling, with no atom moved.", "Coordinates of k are in the reciprocal axes of the conventional cell."], "caution": "The crystal's structure or ground state is in some doubt; see the notes after the results.", "structure": {"cell": {"a": 15.409, "b": 18.753, "c": 6.078}, "sites": [["Ba", "16b", -0.0008, 0.168, 0], ["Sr", "8a", 0, 0, 0.5172], ["As", "16b", 0.0819, 0, 0.0145], ["As", "16b", 0.0943, 0.3287, 0.9967]], "relaxed_in": "r²SCAN+rVV10", "starting_structure": "a calculated one, made by putting other elements into a structure from the Materials Project or the Crystallography Open Database and relaxing it with the learned potential PET-OMat"}, "values": {"r²SCAN_gap_without_the_coupling_eV": 0.82, "r²SCAN_gap_with_the_coupling_eV": 0.79, "valence_top_at": "near k = (0, 0.08, 0)", "conduction_bottom_at": "Γ", "valence_spin_splitting_meV": 14, "valence_spin_splitting_coefficient_α_eV_Å": 0.25, "conduction_spin_splitting_meV": 0, "conduction_spin_splitting_coefficient_α_eV_Å": "under 0.05"}, "ground_state": {"method": "r²SCAN+rVV10", "program": "dft", "energy_above_hull_meV_per_atom": 7, "magnetic_order": "none"}, "notes_on_the_results": {"notes": ["Without the coupling, the valence edge at Γ has three levels within 281 meV. With it, the second pair of levels there lies 138 meV lower than the first, and the third 302 meV lower. The closest fit to one threefold level has a split-off energy of 91 meV. That doesn't count as a value, since unrelated levels can fit an energy so far under their spread by chance.", "Without the coupling, the conduction edge isn't a threefold level that lies clear of the other bands, so it gets no split-off energy.", "Spins at the valence edge: the band's two branches lie 14 meV apart. The edge lies 0.028 Å⁻¹ from Γ, where time reversal makes them meet, and 3.5 meV higher than the band there. Near Γ they part by 2αk, with a linear coefficient α of 0.25 eV Å along [0 1 0] and next to nothing across it. The spins keep mostly to one axis, along [1 0 0]. Their component along it makes up 100% of their squared length, with each direction of k weighted by its splitting squared. Rashba's pattern makes up 46% of the spins' squared length, with the same weights.", "Spins at the conduction edge: the band's two branches lie within 1 meV of each other. Near Γ they have no splitting that is linear in k, or one with a coefficient under 0.05 eV Å. The fit gives about 0.017, which is too small to be resolved here.", "The remaining notes are on the crystal's structure and ground state.", "At its size, the gap in r²SCAN+rVV10 is typically 20 to 40% too narrow, by our tests, and can be under half the real one."]}, "run_times": {"this_property": ["r²SCAN single point, 2 runs (14 atoms): 17 s (24 k-points) and 42 s (96 k-points) on 4 vCPUs (AMD EPYC).", "r²SCAN single point with band energies (14 atoms, 48 k-points, bands at 88 k-points): 30 s on 16 vCPUs (AMD EPYC).", "r²SCAN single point with band energies (14 atoms, 48 k-points, bands at 4 k-points): 28 s on 4 vCPUs (AMD EPYC).", "r²SCAN+SOC single point with band energies (14 atoms, 45 k-points, with a search for the band edges over many further k-points): 2.2 min on 16 vCPUs (AMD EPYC).", "Together these used 50 vCPU-minutes."]}}